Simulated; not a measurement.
{"formula": "C11H9FN2O5", "space_group": "P-1", "property": "band gap", "method": {"name": "HSE06, without phonons or spin–orbit coupling, but for the values that name the coupling", "program": "dft", "known_error": "In our tests on crystals of molecules or rare-gas atoms, HSE06's gap was 2 to 4.6 eV narrower than our G₀W₀'s and 3.8 narrower than one measured band gap, though 0.3 above one edge of absorption."}, "notes": ["Coordinates of k are in the reciprocal axes of the conventional cell."], "structure": {"cell": {"a": 6.751, "b": 8.51, "c": 10.298, "alpha": 68.94, "beta": 86.84, "gamma": 79.25}, "sites": [["C", "2i", 0.008, 0.397, 0.3075], ["C", "2i", 0.1688, 0.468, 0.249], ["C", "2i", 0.1662, 0.1316, 0.1159], ["C", "2i", 0.2116, 0.9699, 0.215], ["C", "2i", 0.2213, 0.1368, 0.4417], ["C", "2i", 0.3223, 0.2182, 0.0498], ["C", "2i", 0.3704, 0.3748, 0.2829], ["C", "2i", 0.4126, 0.8907, 0.2503], ["C", "2i", 0.4322, 0.0229, 0.8176], ["C", "2i", 0.4533, 0.7219, 0.3596], ["C", "2i", 0.4762, 0.8603, 0.9167], ["H", "2i", 0.0118, 0.1956, 0.0878], ["H", "2i", 0.0842, 0.8256, 0.5599], ["H", "2i", 0.0927, 0.9018, 0.2679], ["H", "2i", 0.1457, 0.5374, 0.7178], ["H", "2i", 0.2767, 0.0844, 0.7914], ["H", "2i", 0.3457, 0.4665, 0.541], ["H", "2i", 0.3571, 0.7925, 0.9695], ["H", "2i", 0.3836, 0.4244, 0.9056], ["H", "2i", 0.4776, 0.8621, 0.5916], ["O", "2i", 0.2446, 0.989, 0.5289], ["O", "2i", 0.2688, 0.3764, 0.9572], ["O", "2i", 0.3162, 0.6509, 0.427], ["O", "2i", 0.3548, 0.3491, 0.6162], ["O", "2i", 0.4737, 0.5719, 0.7658], ["N", "2i", 0.0362, 0.2342, 0.4021], ["N", "2i", 0.3805, 0.2116, 0.3798], ["F", "2i", 0.1477, 0.6279, 0.1575]], "relaxed_in": "r²SCAN+rVV10", "starting_structure": "a measured one from the Crystallography Open Database"}, "values": {"band_gap_eV": 4.11, "gap_type": "direct", "valence_top_at": "zone-boundary point k = (0.5, 0.5, 0.5)", "conduction_bottom_at": "zone-boundary point k = (0.5, 0.5, 0.5)", "least_direct_gap_eV": 4.11, "band_gap_with_spin_orbit_eV": 4.11}, "ground_state": {"method": "r²SCAN+rVV10", "program": "dft", "energy_above_hull_meV_per_atom": 202, "band_gap_eV": 3.34, "magnetic_order": "none"}, "notes_on_the_results": {"notes": ["The valence bands are as high at Γ, to within 0.01 eV.", "Spin–orbit coupling doesn't change the gap in r²SCAN on this structure, and so is taken not to change HSE06's.", "The remaining notes are on the crystal's structure and ground state.", "Its volume ends 5% smaller than in the measured structure from which it began. The calculation leaves out thermal and zero-point expansion."]}, "run_times": {"this_property": ["HSE06 single point with band energies (56 atoms, 12 k-points, bands at 6 k-points): 36 s on 16 vCPUs (Intel Xeon).", "r²SCAN single point, 2 runs (56 atoms): 5 s (24 k-points) and 27 s (90 k-points) on 16 vCPUs.", "r²SCAN single point with band energies, 3 runs (56 atoms, 24 k-points): from 14 s (bands at 15 k-points) to 71 s (bands at 60 k-points) on 16 vCPUs (Intel Xeon), summing to 1.9 min.", "r²SCAN+SOC single point with band energies (56 atoms, 24 k-points, with a search for the band edges over many further k-points): 43 s on 16 vCPUs (Intel Xeon).", "Together these used 59 vCPU-minutes.", "Of these, the runs added for a study of the band edges with spin–orbit coupling (methods run: r²SCAN, r²SCAN+SOC) used 50 vCPU-minutes.", "A calculation may also rest on runs that weren't added for it."]}}